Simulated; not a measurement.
{"formula": "Sr2GaSbO6", "space_group": "I4/m", "property": "elastic stiffness", "method": {"name": "r²SCAN, from the stresses under small strains with the atoms relaxed, at 0 K", "program": "dft", "known_error": "In our tests of r²SCAN on semiconductors and insulators without moments, the bulk modulus was typically 6% from the measured one (167 crystals), and the shear modulus 4%, mostly too high (57)."}, "notes": ["The values leave out spin–orbit coupling.", "The remaining notes are on the crystal's structure and ground state.", "The gap in r²SCAN is typically 20 to 30% too narrow, by our tests."], "caution": "Some of these results are doubtful; see the notes after them.", "values": {"bulk_modulus_GPa": null, "shear_modulus_GPa": null, "young_modulus_GPa": null, "poisson_ratio": null, "elastically_stable": null, "elastic_constants_GPa": null, "density_g_per_cm3": 6.3}, "measured": ["Measured: density 6.22 g/cm³ (tetragonal)."], "structure": {"cell": {"a": 5.535, "c": 7.961}, "sites": [["Sr", "4d", 0, 0.5, 0.25], ["Ga", "2a", 0, 0, 0], ["Sb", "2b", 0, 0, 0.5], ["O", "4e", 0, 0, 0.2513], ["O", "8h", 0.2152, 0.2846, 0]], "relaxed_in": "r²SCAN", "starting_structure": "a calculated one from the Materials Project"}, "ground_state": {"method": "r²SCAN", "program": "dft", "energy_above_hull_meV_per_atom": 0, "magnetic_order": "none"}, "notes_on_the_results": {"notes": ["A strain of about 1% moves atoms by up to 0.22 Å, too far for the stresses to be taken as linear in it, so there are no reliable elastic constants. The crystal is very soft along that motion, or unstable. Atoms of the site O2, counting that element's sites in the structure's order, move furthest, one of them roughly along [012], under the strain ε₃ = −1%, ε₄ = −1.5%, ε₆ = −1.5% (x along a and y in the plane of a and b).", "A linear fit to the stresses all the same gives, in GPa, C₁₁ = 300, C₁₂ = 79.8, C₁₃ = 143, C₃₃ = 201, C₄₄ = 72.6, C₆₆ = 60.7, C₁₆ = 10.3 (atoms relaxed under strains of about 1%, x along a and y in the plane of a and b). Hill's mean of those gives a bulk modulus of 170 GPa and a shear modulus of 65.4 GPa. These numbers may be far off, and don't count as results."]}, "run_times": {"this_property": ["r²SCAN relaxation in a fixed cell for the elastic constants, 4 runs (10 atoms, 144 k-points): from 13 s (4 steps) to 53 s (11 steps) on 16 vCPUs (AMD EPYC), summing to 1.9 min."]}}